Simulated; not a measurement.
{"formula": "NiMnP2O7", "space_group": "C2", "property": "phonon spectrum", "method": {"name": "harmonic phonons by finite displacements in r²SCAN+U", "program": "The DFT code for the forces and phonopy 4.13 for the interpolation, with our own scripts for the force constants and sums", "known_error": "In our tests of r²SCAN on magnetic insulators, mostly with a U, the highest optical frequency at Γ, without any longitudinal shift, was typically 1% from the measured one and at worst 35% (17 crystals), and the entropy, which lacks the spins' part, up to 22% too low (4)."}, "notes": ["The force constants are from frozen waves at 9 distinct wavevectors, on a superlattice that is at least 10 Å across.", "The LO–TO splitting is from Born charges and ε∞ found by perturbation theory with PBEsol+U, on the crystal as relaxed in PBEsol+U, with a U of 3.9 eV on Mn and 6.2 eV on Ni, so the longitudinal modes and the highest frequency are less sure than the rest.", "The optical frequencies at Γ are without the shift of the longitudinal modes.", "The sums over the modes are given whether or not the crystal survives to each temperature, and leave out anharmonicity, thermal expansion and the spins' part.", "An instability between the calculated wavevectors could be missed, as could a weak one to a uniform strain.", "The Debye temperature is that of a Debye spectrum with the same mean frequency, and can lie far from the usual one, which rests on the sound waves.", "The dispersion's lines are in the reciprocal axes of the conventional cell, and run from Γ up to the wave that doubles the primitive cell. A point with * is interpolated, which is least sure for the lowest branches, and can make a real mode imaginary. At ζ = 0 the longitudinal modes have their shift for that direction.", "Wavevectors q are in the reciprocal axes of the conventional cell. After ≡ comes the shortest equivalent one.", "The remaining notes are on the crystal's structure and ground state.", "In our tests on oxides, the gap in r²SCAN with a U missed measured ones by 0.5 eV on average, and was about as often too wide as too narrow.", "r²SCAN+U can choose the wrong magnetic order, or give one to a crystal that really has none."], "structure": {"cell": {"a": 6.536, "b": 8.378, "c": 4.507, "beta": 102.61}, "sites": [["Ni", "2a", 0, 0, 0], ["Mn", "2a", 0, 0.3781, 0], ["P", "4c", 0.2157, 0.6757, 0.4094], ["O", "2b", 0, 0.6331, 0.5], ["O", "4c", 0.1265, 0.1837, 0.2872], ["O", "4c", 0.2023, 0.8316, 0.2365], ["O", "4c", 0.2461, 0.5313, 0.2155]], "relaxed_in": "r²SCAN+U (U = 2.4 eV on Ni and 1.7 eV on Mn)", "starting_structure": "a calculated one from the Materials Project"}, "values": {"has_imaginary_modes": false, "highest_frequency_cm-1": 1220, "optical_frequencies_at_gamma_cm-1": [84, 142, 146, 169, 179, 212, 215, 215, 272, 293, 318, 355, 366, 391, 420, 425, 510, 513, 522, 528, 566, 575, 713, 930, 1024, 1064, 1074, 1077, 1103, 1120], "highest_longitudinal_frequency_at_gamma_cm-1": 1208, "frequencies_at_zone_boundary_cm-1": {"q = (1, 0, 0) ≡ (0, 1, 0)": [63, 116, 141, 141, 156, 173, 176, 184, 220, 227, 244, 252, 274, 290, 320, 381, 389, 432, 434, 487, 510, 513, 538, 552, 604, 728, 943, 1028, 1051, 1073, 1103, 1103, 1196], "q = (1/2, 1/2, 1/2)": [63, 96, 118, 133, 138, 174, 182, 193, 216, 233, 241, 260, 277, 311, 318, 346, 382, 425, 438, 455, 515, 554, 566, 574, 591, 705, 938, 1025, 1073, 1082, 1099, 1124, 1164], "q = (1/2, 1/2, 0)": [76, 89, 107, 127, 146, 161, 187, 194, 205, 231, 240, 251, 262, 312, 328, 364, 399, 418, 456, 473, 514, 521, 569, 581, 606, 708, 954, 1027, 1066, 1080, 1099, 1123, 1172], "q = (0, 0, 1/2)": [84, 116, 136, 145, 157, 159, 159, 216, 225, 237, 251, 254, 262, 269, 327, 373, 383, 420, 426, 482, 520, 523, 557, 576, 577, 714, 948, 1022, 1061, 1076, 1090, 1105, 1220], "q = (1, 0, 1/2) ≡ (0, 1, 1/2)": [87, 90, 112, 122, 145, 149, 161, 180, 199, 200, 234, 278, 294, 326, 346, 354, 369, 418, 430, 464, 516, 531, 555, 560, 587, 723, 940, 1023, 1074, 1074, 1112, 1116, 1150]}, "dispersion_cm-1": {"(ζ, 0, 0)": {"ζ = 0": [0, 0, 0, 96, 142, 146, 179, 180, 212, 215, 223, 286, 293, 318, 355, 366, 391, 420, 434, 510, 520, 522, 549, 575, 627, 713, 969, 1024, 1074, 1075, 1103, 1118, 1153], "ζ = 1/2*": [73, 93, 110, 129, 142, 169, 176, 191, 201, 214, 228, 262, 285, 310, 328, 367, 397, 419, 455, 476, 513, 521, 562, 586, 607, 716, 964, 1024, 1063, 1078, 1099, 1132, 1161], "ζ = 1": [63, 116, 141, 141, 156, 173, 176, 184, 220, 227, 244, 252, 274, 290, 320, 381, 389, 432, 434, 487, 510, 513, 538, 552, 604, 728, 943, 1028, 1051, 1073, 1103, 1103, 1196]}, "(0, ζ, 0)": {"ζ = 0": [0, 0, 0, 84, 146, 148, 169, 187, 212, 215, 222, 272, 293, 355, 355, 366, 391, 425, 427, 511, 513, 522, 528, 566, 594, 716, 930, 1034, 1064, 1077, 1085, 1120, 1198], "ζ = 1/2*": [30, 74, 111, 120, 145, 165, 179, 181, 204, 223, 247, 254, 274, 328, 343, 372, 390, 429, 429, 500, 509, 518, 534, 559, 598, 722, 936, 1031, 1059, 1076, 1093, 1110, 1197], "ζ = 1": [63, 116, 141, 141, 156, 173, 176, 184, 220, 227, 244, 252, 274, 290, 320, 381, 389, 432, 434, 487, 510, 513, 538, 552, 604, 728, 943, 1028, 1051, 1073, 1103, 1103, 1196]}, "(0, 0, ζ)": {"ζ = 0": [0, 0, 0, 102, 142, 146, 169, 179, 212, 215, 223, 293, 318, 329, 359, 369, 391, 420, 425, 510, 519, 522, 534, 566, 575, 713, 933, 1024, 1073, 1074, 1103, 1109, 1208], "ζ = 1/4": [72, 87, 102, 123, 134, 155, 165, 188, 208, 218, 240, 277, 290, 316, 348, 378, 383, 411, 428, 497, 520, 522, 547, 566, 580, 713, 940, 1024, 1066, 1075, 1097, 1107, 1217], "ζ = 1/2": [84, 116, 136, 145, 157, 159, 159, 216, 225, 237, 251, 254, 262, 269, 327, 373, 383, 420, 426, 482, 520, 523, 557, 576, 577, 714, 948, 1022, 1061, 1076, 1090, 1105, 1220]}}, "density_of_states": {"bin_width_cm-1": 100, "percent_of_modes": [6, 18, 16, 11, 9, 15, 1, 3, 0, 3, 12, 6, 0]}, "mean_frequency_cm-1": 485, "mean_frequency_by_element_cm-1": {"Ni": 208, "Mn": 178, "P": 643, "O": 523}, "debye_temperature_of_the_mean_frequency_K": 930, "widest_gap_cm-1": 202, "branch_groups": [{"branches": 17, "range_cm-1": [0, 399], "kinetic_energy_percent": {"O": 55, "Ni": 17, "Mn": 17, "P": 11}}, {"branches": 8, "range_cm-1": [408, 633], "kinetic_energy_percent": {"O": 79, "P": 19}}, {"branches": 1, "range_cm-1": [703, 728], "kinetic_energy_percent": {"P": 56, "O": 43}}, {"branches": 1, "range_cm-1": [930, 989], "kinetic_energy_percent": {"O": 85, "P": 15}}, {"branches": 1, "range_cm-1": [1020, 1034], "kinetic_energy_percent": {"O": 78, "P": 22}}, {"branches": 5, "range_cm-1": [1051, 1220], "kinetic_energy_percent": {"O": 66, "P": 34}}], "zero_point_energy_meV_per_atom": 90.2, "vibrational_free_energy_meV_per_atom": {"50 K": 90, "100 K": 89, "200 K": 81, "298 K": 67, "600 K": -7, "1000 K": -158}, "vibrational_entropy_J_per_K_mol_atoms": {"50 K": 1.0, "100 K": 4.0, "200 K": 10.7, "298 K": 16.6, "600 K": 30.0, "1000 K": 41.6}, "isochoric_heat_capacity_J_per_K_mol_atoms": {"50 K": 2.4, "100 K": 6.7, "200 K": 12.8, "298 K": 16.4, "600 K": 21.6, "1000 K": 23.6}, "isochoric_specific_heat_at_298_K_J_per_g_K": 0.629, "mean_on_site_force_constant_N_per_m": {"Ni": 176, "Mn": 138, "P": 1001, "O": 364}, "rms_displacement_along_one_axis_at_298_K_Å": {"Ni": 0.076, "Mn": 0.101, "P": 0.068, "O": 0.095}, "rms_displacement_along_one_axis_at_0_K_Å": {"Ni": 0.041, "Mn": 0.048, "P": 0.039, "O": 0.058}, "rms_displacement_by_axis_at_298_K_Å": {"Ni": {"a": 0.082, "b": 0.071, "c": 0.077}, "Mn": {"a": 0.116, "b": 0.075, "c": 0.119}, "P": {"a": 0.069, "b": 0.07, "c": 0.065}, "O": {"a": 0.097, "b": 0.093, "c": 0.095}}}, "ground_state": {"method": "r²SCAN+U", "program": "dft", "energy_above_hull_meV_per_atom": 0, "magnetic_order": "antiferromagnetic"}, "notes_on_the_results": {"notes": ["The zone's boundary is listed only where a wave doubles the cell. The softest mode there has 77% of its kinetic energy on Mn and 10% on O. Mn moves furthest.", "The forces are those of its calculated antiferromagnetic order at 0 K."]}, "run_times": {"this_property": ["r²SCAN+U single point, 222 runs (spin-polarised): from 13 s (22 atoms, 64 k-points) to 3.7 min (88 atoms, 16 k-points) on 16 vCPUs, summing to 3.1 h.", "PBEsol+U single point (22 atoms, 40 k-points, spin-polarised): 21 s on 4 vCPUs (AMD EPYC).", "PBEsol+U single point (22 atoms, 144 k-points, spin-polarised): 19 s on 16 vCPUs (AMD EPYC).", "PBEsol+U relaxation (22 atoms, 40 k-points, spin-polarised, 6 steps): 16 s on 16 vCPUs (AMD EPYC).", "PBEsol+U single point with band energies, 3 runs (22 atoms, 144 k-points, spin-polarised): from 25 s (bands at 20 k-points) to 35 s (bands at 110 k-points) on 16 vCPUs (AMD EPYC), summing to 86 s.", "PBEsol+U DFPT permittivity and Born charges with their ground state (22 atoms, 40 k-points, further k-points of its own for the field's response, spin-polarised): 45 s on 16 vCPUs (AMD EPYC).", "phonopy, phonon spectrum and thermal properties from given force constants (11 atoms): 3 s on 4 vCPUs (AMD EPYC).", "phonopy, phonon density of states from given force constants (11 atoms): 2 s on 4 vCPUs (AMD EPYC).", "phonopy, phonon dispersion from given force constants (11 atoms): 1 s on 4 vCPUs (AMD EPYC).", "Together these used 50 vCPU-hours."]}}